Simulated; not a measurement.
{"series": "Capture at the levels of Ti_Si–v_N in β-Si₃N₄", "what_changes": "the charge", "about": "These values are gathered from the members' own records, and the series may have further members that aren't given here. A pair of members is compared in the methods that have both. The methods disagree on it if two put it in opposite orders, each by more than any stated margin, and it's otherwise too close to tell if one is within that margin. Signs are counted likewise. A percentage is null where the mean size is within the margin. Agreement between methods doesn't show that they're right.", "quantities": [{"quantity": "the level above the valence band, in eV", "methods_and_checks": ["DFT, in supercells of 120 to 224 sites, with the screened hybrid HSE06, r²SCAN with 1/ε∞ of exact exchange (DD-r²SCAN), the middle-range hybrid HISS and plain r²SCAN. Each has its own band edges and its own curves, along the line between the two charges' minima. A small v is a vacancy. HSE06's levels passed their lab check, missing 55 measured ones, mostly in Si, Ge and GaN, by 0.13 eV on average (10% of the gap), while HISS's and r²SCAN's failed it. HSE06's differences within a host missed by 0.14 eV, nearly their own mean size, its only three in oxides were about 0.4 eV too shallow, and no gate oxide or silicon nitride was checked."], "members": [{"member": "(+1/0)", "note": "It lies on site 1 of N's 2 kinds (3 Si at a mean 1.73 Å in the crystal).", "HSE06": 1.87, "DD-r²SCAN": 2.3, "HISS": 2.16, "r²SCAN": 1.32}, {"member": "(0/-1)", "note": "It lies on site 1 of N's 2 kinds (3 Si at a mean 1.73 Å in the crystal). Its own record has further notes.", "HSE06": 2.82, "DD-r²SCAN": 3.43, "HISS": 3.37, "r²SCAN": 2.27}, {"member": "(-2/-3)", "note": "It lies on site 2 of N's 2 kinds (3 Si at a mean 1.74 Å in the crystal). Its own record has further notes.", "HSE06": 5.54, "DD-r²SCAN": 6.1, "HISS": 6.15, "r²SCAN": 4.89}], "agreement": {"margin": 0.03, "all methods": {"on_each_member's_sign": {"disagree": 0}, "on_each_pair's_order": {"disagree": 0}}, "DD-r²SCAN against HSE06": {"on_each_member's_sign": {"disagree": 0}, "on_each_pair's_order": {"disagree": 0}, "mean_difference": 0.533, "mean_absolute_difference_as_percent_of_the_mean_size": 15.6, "mean_absolute_difference_in_changes_between_members_as_percent_of_their_mean_size": 4.9}, "HISS against HSE06": {"on_each_member's_sign": {"disagree": 0}, "on_each_pair's_order": {"disagree": 0}, "mean_difference": 0.483, "mean_absolute_difference_as_percent_of_the_mean_size": 14.2, "mean_absolute_difference_in_changes_between_members_as_percent_of_their_mean_size": 8.7}, "r²SCAN against HSE06": {"on_each_member's_sign": {"disagree": 0}, "on_each_pair's_order": {"disagree": 0}, "mean_difference": -0.583, "mean_absolute_difference_as_percent_of_the_mean_size": 17.1, "mean_absolute_difference_in_changes_between_members_as_percent_of_their_mean_size": 2.7}}}, {"quantity": "the mean of the two charges' relaxation energies, in eV", "methods_and_checks": ["DFT, in supercells of 120 to 224 sites, with the screened hybrid HSE06, r²SCAN with 1/ε∞ of exact exchange (DD-r²SCAN), the middle-range hybrid HISS and plain r²SCAN. Each has its own band edges and its own curves, along the line between the two charges' minima. A small v is a vacancy. These missed their lab check: 20 in HSE06, mostly in GaN, were too large by 0.17 eV on average (53% of their mean), as an offset and not a factor, though changes within a host were good to 28%."], "members": [{"member": "(+1/0)", "note": "It lies on site 1 of N's 2 kinds (3 Si at a mean 1.73 Å in the crystal).", "HSE06": 0.79, "DD-r²SCAN": 0.82, "HISS": 0.83, "r²SCAN": 0.75}, {"member": "(0/-1)", "note": "It lies on site 1 of N's 2 kinds (3 Si at a mean 1.73 Å in the crystal). Its own record has further notes.", "HSE06": 0.87, "DD-r²SCAN": 0.94, "HISS": 1.05, "r²SCAN": 0.78}, {"member": "(-2/-3)", "note": "It lies on site 2 of N's 2 kinds (3 Si at a mean 1.74 Å in the crystal). Its own record has further notes.", "HSE06": 0.66, "DD-r²SCAN": 0.68, "HISS": 0.67, "r²SCAN": 0.66}], "agreement": {"margin": 0.03, "all methods": {"on_each_member's_sign": {"disagree": 0}, "on_each_pair's_order": {"disagree": 0}}, "DD-r²SCAN against HSE06": {"on_each_member's_sign": {"disagree": 0}, "on_each_pair's_order": {"disagree": 0}, "mean_difference": 0.04, "mean_absolute_difference_as_percent_of_the_mean_size": 5.2, "mean_absolute_difference_in_changes_between_members_as_percent_of_their_mean_size": 23.8}, "HISS against HSE06": {"on_each_member's_sign": {"disagree": 0}, "on_each_pair's_order": {"disagree": 0}, "mean_difference": 0.0767, "mean_absolute_difference_as_percent_of_the_mean_size": 9.9, "mean_absolute_difference_in_changes_between_members_as_percent_of_their_mean_size": 81.0}, "r²SCAN against HSE06": {"on_each_member's_sign": {"disagree": 0}, "on_each_pair's_order": {"disagree": 0}, "mean_difference": -0.0433, "mean_absolute_difference_as_percent_of_the_mean_size": 5.6, "mean_absolute_difference_in_changes_between_members_as_percent_of_their_mean_size": 42.9}}}, {"quantity": "the classical barrier to capturing an electron, in eV, where the level is in the gap and the curves give one under 2.5", "methods_and_checks": ["DFT, in supercells of 120 to 224 sites, with the screened hybrid HSE06, r²SCAN with 1/ε∞ of exact exchange (DD-r²SCAN), the middle-range hybrid HISS and plain r²SCAN. Each has its own band edges and its own curves, along the line between the two charges' minima. A small v is a vacancy. These missed their lab check: half of 16 in HSE06 were 0.12 to 2.3 eV where the measured activation energy is under 0.09, so a high one doesn't show that the real capture is slow."], "members": [{"member": "(+1/0)", "note": "It lies on site 1 of N's 2 kinds (3 Si at a mean 1.73 Å in the crystal). HSE06's is over 2.5."}, {"member": "(0/-1)", "note": "It lies on site 1 of N's 2 kinds (3 Si at a mean 1.73 Å in the crystal). Its own record has further notes."}, {"member": "(-2/-3)", "note": "It lies on site 2 of N's 2 kinds (3 Si at a mean 1.74 Å in the crystal). Its own record has further notes.", "HSE06": 0.07, "DD-r²SCAN": 0.02, "HISS": 0.01}]}, {"quantity": "the classical barrier to capturing a hole, in eV, where the level is in the gap and the curves give one under 2.5", "methods_and_checks": ["DFT, in supercells of 120 to 224 sites, with the screened hybrid HSE06, r²SCAN with 1/ε∞ of exact exchange (DD-r²SCAN), the middle-range hybrid HISS and plain r²SCAN. Each has its own band edges and its own curves, along the line between the two charges' minima. A small v is a vacancy. These missed their lab check: half of 16 in HSE06 were 0.12 to 2.3 eV where the measured activation energy is under 0.09, so a high one doesn't show that the real capture is slow."], "members": [{"member": "(+1/0)", "note": "It lies on site 1 of N's 2 kinds (3 Si at a mean 1.73 Å in the crystal)."}, {"member": "(0/-1)", "note": "It lies on site 1 of N's 2 kinds (3 Si at a mean 1.73 Å in the crystal). Its own record has further notes."}, {"member": "(-2/-3)", "note": "It lies on site 2 of N's 2 kinds (3 Si at a mean 1.74 Å in the crystal). Its own record has further notes. HSE06's is over 2.5."}]}]}